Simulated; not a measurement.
{"formula": "LiZnH3", "space_group": "P2_1/m", "property": "relaxed structure and formation energy", "method": {"name": "r²SCAN+rVV10", "program": "dft", "known_error": "On layered crystals in our tests, it missed measured formation enthalpies by 0.08 eV per atom and volumes by 1.9% on average. Its competing phases and elements may have used any of our builds. Put on one zero, their energies agreed within 0.13 meV per atom in nine of ten, but about one magnetic run in fifty ended in another state."}, "notes": ["A learned potential took the relaxation's first steps, and DFT finished it. No distortion of lower symmetry was looked for, except any that an order of spins or orbitals brings, so the crystal may be unstable against one.", "The hull is built from a list of measured and predicted phases of these elements, in the same method. Most of those were relaxed by a learned potential and then loosely by DFT, which in a few left the potential's cell as it was.", "The formation energy leaves out zero-point energy, which matters with so much hydrogen.", "A label such as H1 counts that element's sites, in the structure's order.", "The formation energy is relative to bcc Li, hcp Zn and H₂ molecules.", "The gap in r²SCAN+rVV10 is typically 20 to 30% too narrow, by our tests."], "structure": {"cell": {"a": 5.202, "b": 2.81, "c": 6.759, "beta": 97.02}, "sites": [["Li", "2e", 0.1872, 0.25, 0.1475], ["Zn", "2e", 0.2958, 0.25, 0.708], ["H", "2e", 0.0721, 0.25, 0.8601], ["H", "2e", 0.5845, 0.25, 0.824], ["H", "2e", 0.7531, 0.25, 0.4367]], "relaxed_in": "r²SCAN+rVV10", "before_relaxation": {"source": "a calculated one from the Alexandria database", "space_group": "P2_1/m", "cell": {"a": 5.221, "b": 2.829, "c": 6.833, "beta": 96.93}, "sites": [["Li", "2e", 0.1869, 0.25, 0.1445], ["Zn", "2e", 0.2952, 0.25, 0.7089], ["H", "2e", 0.0701, 0.25, 0.8618], ["H", "2e", 0.5863, 0.25, 0.8243], ["H", "2e", 0.7553, 0.25, 0.4358]]}}, "values": {"formation_energy_eV_per_atom": -0.159, "energy_above_hull_meV_per_atom": 41, "cohesive_energy_eV_per_atom": 2.22, "band_gap_eV": 3.75, "gap_is_direct": false, "least_direct_gap_eV": 3.76, "density_g_per_cm3": 2.55, "volume_Å3_per_atom": 9.8, "magnetic_order": "none", "dimensions_of_bonding": 2, "is_polar": false, "nearest_neighbours_Å": {"Zn–H": 1.61, "Li–H": 1.83}, "neighbours": {"Li": "5 H (2 at 1.83, 2 at 1.94 and 1 at 1.96 Å) [distorted LiH₅ square pyramid]", "Zn": "4 H (1 at 1.61, 1 at 1.64 and 2 at 1.71 Å) [ZnH₄ tetrahedron]", "H1": "1 Zn at 1.64 Å and 3 Li (2 at 1.94 and 1 at 1.96 Å)", "H2": "1 Zn at 1.61 Å and 2 Li at 1.83 Å", "H3": "2 Zn at 1.71 Å (110° apart)"}, "shortest_distances_of_other_pairs_Å": {"Li–Li": 2.81, "Zn–Zn": 2.81, "Li–Zn": 3.09}, "lowest_mixture_of_other_formulas": [{"formula": "Li2ZnH4", "space_group": "Pnma", "share_of_atoms": 0.7, "formation_energy_eV_per_atom": -0.284, "structure_is_by_analogy": true}, {"formula": "H2", "space_group": "I4/mmm", "share_of_atoms": 0.2, "formation_energy_eV_per_atom": -0.004, "structure_is_from": "the Materials Project"}, {"formula": "Zn", "share_of_atoms": 0.1}], "energy_above_that_mixture_meV_per_atom": 41}, "notes_on_the_results": {"notes": ["Through its 5 H, Li shares edges with 4 Li, and corners with 5 Zn. Through its 4 H, Zn shares corners with 5 Li and 2 Zn (Zn–H–Zn 110°).", "The strongest bonds, judged by their lengths, form layers, and the shortest contact between those is H–H at 2.86 Å. Between atoms other than H it is Li–Zn at 3.76 Å.", "Another structure of this formula, one built by analogy in space group R-3c, lies 43 meV per atom above the crystal.", "No moments survive from a start with parallel spins.", "The band gap is indirect, from a point near k = (0, 0.46, 0) to a point near k = (0.05, 0.46, −0.16). At their nearest, the two edges' k-points lie 0.15 Å⁻¹ apart. The least direct gap lies at a point near k = (0.01, 0.47, −0.01). Here k is in the reciprocal axes of the conventional cell."]}, "run_times": {"relaxation_and_ground_state": ["The learned potential PET-MAD, first guess at the structure, which DFT may not use (10 atoms): 10 s on 4 vCPUs (AMD EPYC).", "r²SCAN+rVV10 single point (10 atoms, 96 k-points, spin-polarised): 9 s on 4 vCPUs (Intel Xeon).", "r²SCAN+rVV10 relaxation, 2 runs (10 atoms): 7 s (360 k-points, 2 steps) and 10 s (96 k-points, 9 steps) on 16 vCPUs (Intel Xeon).", "r²SCAN+rVV10 single point with band energies (10 atoms, 96 k-points, bands at 193 k-points): 6 s on 16 vCPUs (Intel Xeon).", "r²SCAN+rVV10 single point with band energies, 2 runs (10 atoms, 96 k-points): 6 s (bands at 52 k-points) and 9 s (bands at 47 k-points) on 4 vCPUs (Intel Xeon).", "Together these used 8.4 vCPU-minutes."]}}